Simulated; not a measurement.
{"formula": "ScTiN2", "space_group": "R-3m", "property": "surface energy and work function", "of": {"face": "(1 0 -1 1)", "termination": "half a plane of Sc, with N at 0.64 Å beneath it as cut"}, "method": {"name": "r²SCAN on a slab", "program": "dft", "known_error": "In our r²SCAN tests, work functions were 0.2 eV too low on average and up to 0.7 (37 faces of 16 crystals), and five elements' mean surface energies within 21% of measurement; compounds' are untested."}, "notes": ["Those differ slightly, which adds to the error of any difference between the runs, and can by itself fail a check.", "The surface stress is rough: in our test on one face of a metal, it went from 0.8 to 1.9 N/m with the mesh and the thickness.", "The cut leaves half of one plane on each side, and a face that ends in a whole plane can have very different values.", "The slab is bare and stoichiometric. A learned potential (PET-OMat) chose its cut and starting positions, from which r²SCAN relaxed it. A reconstruction may have been missed, and no other thickness was tried."], "values": {"surface_energy_J_per_m2": 2.53, "work_function_eV": 1.94, "tensile_surface_stress_averaged_over_directions_N_per_m": 0.7, "outer_atoms_move_out_from_slab_middle_A": {"Sc": -0.05}}, "structure": {"cell": {"a": 3.068, "c": 15.154}, "sites": [["Sc", "3a", 0, 0, 0], ["Ti", "3b", 0, 0, 0.5], ["N", "6c", 0, 0, 0.2454]], "relaxed_in": "r²SCAN", "starting_structure": "a calculated one, made by putting other elements into a structure from the Materials Project or the Crystallography Open Database and relaxing it with the learned potential PET-OMat", "slab": {"atoms": 48, "thickness_A": 15.7, "surface_cell": {"a": 5.35, "b": 6.14, "gamma": 73.3}}}, "ground_state": {"method": "r²SCAN", "program": "dft", "energy_above_hull_meV_per_atom": 0, "magnetic_order": "none"}, "notes_on_the_results": {"notes": ["The cut breaks 19.1 Sc–N (2.22 Å), 19.1 Sc–Sc (3.07 Å), 19.1 Sc–Ti (3.08 Å), 12.7 Ti–N (2.14 Å) and 12.7 Ti–Ti (3.07 Å) bonds per nm², for the two new faces together.", "Another cut of this face gives 2.68 J/m², as the mean of its two sides."]}, "run_times": {"this_property": ["The learned potential PET-OMat, first guess at the structure, which DFT may not use (4 atoms): 11 s on 4 vCPUs (AMD EPYC).", "The learned potential PET-OMat, screening and relaxations of candidate slabs, 3 runs (at most 112 atoms): from 24 s (1 face) to 53 s (12 faces) on 16 vCPUs, summing to 1.8 min.", "r²SCAN relaxation in a fixed cell (28 atoms, 72 k-points, cell with vacuum, 5 steps): 18 s on 16 vCPUs (AMD EPYC).", "r²SCAN single point (28 atoms, 162 k-points, cell with vacuum): 46 s on 16 vCPUs (AMD EPYC).", "r²SCAN single point (4 atoms, 4,860 k-points): 29 s on 4 vCPUs (Intel Xeon 6975P-C).", "r²SCAN relaxation in a fixed cell, 3 runs (cell with vacuum): from 23 s (24 atoms, 84 k-points, 6 steps) to 59 s (48 atoms, 42 k-points, 5 steps) on 16 vCPUs (AMD EPYC), summing to 2.3 min.", "r²SCAN single point, 4 runs: from 21 s (8 atoms, 2,475 k-points) to 71 s (24 atoms, 198 k-points, cell with vacuum) on 16 vCPUs (AMD EPYC), summing to 2.4 min.", "r²SCAN single point (4 atoms, 4,950 k-points): 60 s on 4 vCPUs (Intel Xeon).", "r²SCAN single point (48 atoms, 99 k-points, cell with vacuum): 2.5 min on 16 vCPUs (AMD EPYC).", "Together these used 2.8 vCPU-hours.", "These runs were for 4 cuts of its faces together."]}}